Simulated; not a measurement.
{"formula": "TlYTe2", "space_group": "R-3m", "property": "band gap under pressure", "method": {"name": "r²SCAN+rVV10, from cells of slightly less and more volume with the shape and atoms relaxed, at 0 K", "program": "dft", "known_error": "In our tests of r²SCAN on nine mostly stiff crystals without moments, the gap's dE/d ln V was on average 1.0 eV from the measured one and its dE/dP 7 meV per GPa, though a soft crystal's error per GPa can be many times that."}, "notes": ["The slopes leave out spin–orbit coupling, which can change them.", "The remaining notes are on the crystal's structure and ground state.", "Without spin–orbit coupling, a narrow gap in r²SCAN+rVV10 of a compound of Sb, Te, Hg or Tl can be too wide as well as too narrow.", "With spin–orbit coupling a gap in r²SCAN+rVV10 is usually too narrow, so it needn't be nearer the real one than the gap without."], "structure": {"cell": {"a": 4.414, "c": 24.259}, "sites": [["Tl", "3a", 0, 0, 0], ["Y", "3b", 0, 0, 0.5], ["Te", "6c", 0, 0, 0.2386]], "relaxed_in": "r²SCAN+rVV10", "starting_structure": "a calculated one from the Materials Project"}, "values": {"gap_slope_with_pressure_meV_per_GPa": -149, "gap_slope_with_log_volume_eV": 5.37, "least_direct_gap_slope_with_log_volume_eV": 3.65, "hydrostatic_bulk_modulus_GPa": 36.0}, "ground_state": {"method": "r²SCAN+rVV10", "program": "dft", "energy_above_hull_meV_per_atom": 0, "band_gap_eV": 0.77, "band_gap_with_spin_orbit_eV": 0.66, "magnetic_order": "none"}, "notes_on_the_results": {"notes": ["With 2% less and more volume (steps of 0.02 in ln V), and the shape and atoms relaxed, the pressure changes by +0.75 and −0.69 GPa, which is a bulk modulus of 36.0 GPa. Each 1% of volume changes a by 0.34% and c by 0.32%.", "The r²SCAN+rVV10 gap changes by −110 meV when squeezed and by +104 meV when stretched, so dE/d ln V is 5.37 eV and dE/dP is −149.2 meV per GPa.", "The least direct gap changes by −76 meV when squeezed and by +71 meV when stretched, so its dE/d ln V is 3.65 eV and its dE/dP is −101.5 meV per GPa."]}, "run_times": {"this_property": ["r²SCAN+rVV10 relaxation in a fixed cell, 5 runs (4 atoms, 338 k-points): from 10 s (1 step) to 21 s (3 steps) on 4 vCPUs (AMD EPYC), summing to 70 s.", "r²SCAN+rVV10 single point with band energies, 3 runs (4 atoms, 196 k-points, bands at 40 k-points): 9 to 13 s each on 4 vCPUs (AMD EPYC), summing to 32 s.", "Together these used 6.8 vCPU-minutes."]}}